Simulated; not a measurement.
{"subject": "Diffusion of one F adatom on bare monoclinic ZrO₂(-111)", "series": ["Adatoms on bare monoclinic ZrO₂(-111), in which the adatom changes", "F adatoms on bare faces of compounds and semiconductors, in which the substrate changes"], "substrate": "The cell has Zr₃₆O₇₂ and one adatom, in 11.97 × 12.18 Å at 114°, and is 24.3 Å high. The slab was cut from the bulk crystal, with 3 trilayers, of which the lowest is held. Its back is bare. Its lattice constants are r²SCAN+rVV10's. The clean slab was relaxed in each semilocal method, also from one random shake, which found nothing lower by over 0.02 eV.", "method": {"r²SCAN+rVV10": "Plane-wave PAW in the DFT code, with a cutoff of 570 eV (the middle of a smooth one), 2 × 2 k-points centred on Γ, Gaussian smearing of 0.01 eV extrapolated to zero, and a dipole correction. Spin is collinear, with a free moment. Each site and saddle is converged to 0.03 eV/Å on DFT's own forces, and each saddle's DFT curvature along its path is negative or nearly zero, unless a doubt says otherwise. Forces had an SCF tolerance of 1e-6 eV an atom, which is looser than the default. Each energy had the default, and the program's search for lower electronic states.", "rev-vdW-DF2": "Converged in the same way in the same cell, with a cutoff of 510 eV. Its points began at r²SCAN+rVV10's, and it had no search of its own for other sites or paths.", "PBEsol": "Converged in the same way in the same cell, with a cutoff of 510 eV. Its points began at r²SCAN+rVV10's, and it had no search of its own for other sites or paths.", "HSE06+D3(BJ)": "Single points on r²SCAN+rVV10's structures, at 510 eV, with the search for lower electronic states. D3 has its published weights, under which its coefficients can jump along a path, so the barriers are HSE06's without it. Only each route's highest saddle was repeated.", "search": "The learned potential PET-MAD-S v1.6.0, corrected to this case's 408 r²SCAN+rVV10 points, proposed the structures. From 30 unlike places it found 5 sites and traced 7 paths between sites. Exchange with the surface's atoms isn't covered. Every energy here is DFT's, but which sites a saddle joins, and the stability of each point in other directions, rest on that corrected potential. Further rounds let routes stop at minima beneath the surface that lie above the lowest site, but DFT converged no lower route, so the sites and routes are the earlier rounds'.", "left_out": "The energies have no zero-point or thermal part, and no spin–orbit coupling. The cell is neutral, and the surface has no defects but those named."}, "known_errors": ["Against 87 measured barriers on flat faces, mostly of metals, r²SCAN+rVV10's median error is 26% (0.08 eV), more often too high than too low, which misses our mark of 20%. Between cases that share an adatom or a substrate and differ by over 0.1 eV, it has the right order in 169 of 186 pairs, with a mean error of 47% of the mean difference. The measurements have errors too, and those of different laboratories sometimes differ severalfold. Only 9 of them aren't on metals (Ge(001), Si(001), TiO2(110), graphene), and there the median error is 31% (0.09 eV), or 26% in PBEsol.", "Against 26 measured adsorption energies of metal atoms, nearly all on metals, r²SCAN+rVV10's median error is 26% (0.53 eV; always guessing the measured median gives 15%), and it binds too strongly in 21. That misses our mark of 10%.", "A harder search from other starts, begun on another potential, was made for 19 random cases of this sort (4 slower ones, on the less symmetric faces above all, had not ended, and may do worse). It changed 1 of 18 barriers by over 0.03 eV (+0.12 eV), and 3 more had a value in only one of the searches. Rearranged structures are only met by chance, and it met one over 0.1 eV below the usual search's lowest in 4 of those cases. In one its lowest site was 0.1 eV (3%) lower.", "Thicker or wider slabs of this sort weren't tried with an adatom."], "meanings": "An adsorption energy is from the clean slab and the free atom, and is negative where the atom binds. A barrier for hopping is the highest saddle on the lowest route that was found from the adatom's lowest site to a copy of it, less that site's energy. A structure counts as rearranged, and not as a site, if an atom of the slab has left its place, or if the adatom lies over 2 Å below where it would touch the slab from above (by covalent radii).", "doubts": ["Some of these results are doubtful; see the notes after them."], "energies_eV": {"adsorption energy": {"r²SCAN+rVV10": -3.151, "rev-vdW-DF2": -3.153, "PBEsol": -3.165, "HSE06+D3(BJ)": -2.782}, "adsorption energy in the rearranged structure": {"r²SCAN+rVV10": -3.409}}, "not_found": ["r²SCAN+rVV10 has no barrier for hopping in the easiest direction, as it didn't converge on a saddle at the top of the path.", "r²SCAN+rVV10 has no barrier for hopping in any other direction, as it didn't converge on a saddle at the top of the path."], "agreement_between_methods": ["The adsorption energy spans 0.383 eV among these 4 methods, or 13% of their mean size.", "They agree on the sign of each energy that more than one of them gives."], "sites_and_saddles_in_r²SCAN+rVV10": {"lowest site": {"nearest_neighbours_A": "1 Zr at 2.07", "height_over_the_clean_slab's_outermost_atom_A": 0.21, "most_displaced_atom_of_the_slab": "O, by 0.53 Å", "adatom's_Bader_charge_e": -0.78, "adatom's_Hirshfeld_moment_muB": 0.0, "cell's_moment_muB": 1.0, "highest_filled_and_lowest_empty_level_at_the_sampled_k_points_from_the_vacuum_eV": {"r²SCAN+rVV10": [-6.98, -5.77], "HSE06+D3(BJ)": [-7.65, -5.17]}, "atoms_around_the_adatom_A": "F 0.00 0.00 0.00; Zr -0.46 -1.30 -1.54; O 0.82 0.19 -2.42; O 1.61 -1.84 -0.85; O -1.73 0.50 -1.86; O 1.52 2.05 -0.72; Zr -0.42 2.07 -1.61; Zr 2.49 0.12 -1.14; O -2.38 -1.82 -1.04; O -1.54 2.86 -0.21; Zr -3.64 -0.10 -1.43; O -0.04 -3.35 -2.10; O -0.87 -1.47 -3.72"}, "other site 1": {"energy_over_the_lowest_site_eV": 0.328, "nearest_neighbours_A": "1 Zr at 1.91", "height_over_the_clean_slab's_outermost_atom_A": 1.04, "most_displaced_atom_of_the_slab": "Zr, by 0.31 Å", "adatom's_Bader_charge_e": -0.7, "adatom's_Hirshfeld_moment_muB": 0.0, "cell's_moment_muB": 1.0, "highest_filled_and_lowest_empty_level_at_the_sampled_k_points_from_the_vacuum_eV": {"r²SCAN+rVV10": [-7.28, -6.04]}, "atoms_around_the_adatom_A": "F 0.00 0.00 0.00; Zr -0.30 -0.03 -1.89; O -1.53 -1.72 -1.55; O -0.92 2.14 -1.58; O 1.72 0.47 -2.27; O 1.00 -1.99 -1.91; O 1.86 2.98 -1.05; O -2.32 0.41 -2.88; Zr 2.86 -1.32 -2.47; Zr -0.45 -3.50 -2.02; O -0.26 -0.47 -4.15"}, "other site 2": {"energy_over_the_lowest_site_eV": 0.464, "nearest_neighbours_A": "1 Zr at 1.93", "height_over_the_clean_slab's_outermost_atom_A": 1.09, "most_displaced_atom_of_the_slab": "O, by 0.26 Å", "adatom's_Bader_charge_e": -0.71, "adatom's_Hirshfeld_moment_muB": 0.0, "cell's_moment_muB": 1.0, "highest_filled_and_lowest_empty_level_at_the_sampled_k_points_from_the_vacuum_eV": {"r²SCAN+rVV10": [-7.32, -5.92]}, "atoms_around_the_adatom_A": "F 0.00 0.00 0.00; Zr 0.62 0.13 -1.82; O -0.44 -1.93 -1.74; O -0.40 2.08 -1.62; O 2.50 -0.67 -1.03; O 2.08 1.66 -1.98; O -1.11 0.16 -3.19; Zr -2.33 -1.45 -2.52; O 1.68 -0.84 -3.52; Zr -2.29 2.07 -2.53; O -3.48 0.38 -2.25"}, "rearranged structure": {"energy_over_the_lowest_site_eV": -0.258, "nearest_neighbours_A": "1 Zr at 2.15, 1 Zr at 2.18", "height_over_the_clean_slab's_outermost_atom_A": 0.05, "most_displaced_atom_of_the_slab": "O, by 3.56 Å, with its neighbours 1 O at 2.12, 1 Zr at 2.13, 1 Zr at 2.21 Å", "adatom's_Bader_charge_e": -0.78, "adatom's_Hirshfeld_moment_muB": 0.0, "cell's_moment_muB": 1.0, "highest_filled_and_lowest_empty_level_at_the_sampled_k_points_from_the_vacuum_eV": {"r²SCAN+rVV10": [-6.95, -4.76]}, "atoms_around_the_adatom_A": "F 0.00 0.00 0.00; Zr 1.10 -0.91 -1.61; Zr -1.77 0.90 -0.90; O -0.64 0.06 -2.48; O -0.30 2.52 -0.93; O -0.09 -2.52 -1.13; O -2.54 -1.15 -0.75; O 2.06 1.06 -2.00; O 2.90 -0.93 -0.52; O -3.57 0.39 0.26; Zr 1.62 3.07 -1.48; O -2.74 2.84 -0.54; Zr -2.15 -3.15 -1.22; O 1.39 -0.80 -3.77; O 2.21 -2.72 -2.22; O -3.37 0.96 -2.27"}}, "clean_surface": {"band_edges_on_a_Γ_centred_2x2_mesh_from_the_vacuum_eV": {"r²SCAN+rVV10": [-6.85, -2.73], "HSE06+D3(BJ)": [-7.54, -2.34]}, "the_same_at_the_k_points_of_the_adatom's_runs,_which_can_miss_the_edges": {"r²SCAN+rVV10": [-6.85, -2.73], "HSE06+D3(BJ)": [-7.54, -2.34]}}, "free_atom": {"moment_muB": {"r²SCAN+rVV10": 1.0, "rev-vdW-DF2": 1.0, "PBEsol": 1.0, "HSE06+D3(BJ)": 1.0}}, "notes_on_the_results": {"doubts": ["r²SCAN+rVV10 converged on a lower minimum than the one given, which the search's last paths don't include, so it may have missed a lower site.", "The search met a structure in which the atom has gone beneath the surface, or displaced or reacted with its atoms, and which is 0.26 eV lower in r²SCAN+rVV10. So any barriers are those of a metastable adatom, and the barrier to that structure, which wasn't calculated, may be lower.", "In r²SCAN+rVV10 a path between sites that is lower than the hop leads down into a rearranged structure, on the corrected potential. It wasn't counted as a hop, so the atom may well sink or react before it hops, and no rates are given."]}, "run_times": ["r²SCAN+rVV10 relaxation of a clean slab (108 atoms): 218 s on 16 vCPUs (AMD EPYC).", "search for sites and paths on the learned potential PET-MAD-S v1.6.0 (109 atoms): 609 s on 16 vCPUs (AMD EPYC).", "r²SCAN+rVV10 single points that steer the search in the DFT code, 16 runs (109 atoms): 166 to 985 s each on 16 vCPUs (AMD EPYC, AMD EPYC 9755, Intel Xeon).", "search for sites and paths on the learned potential PET-MAD-S v1.6.0, corrected to the DFT points so far, 17 runs (109 atoms): 1,037 to 12,944 s each on 16 vCPUs (AMD EPYC, Intel Xeon).", "r²SCAN+rVV10 points that settle a minimum, and its search for lower states, in the DFT code, 4 runs (109 atoms): 1,395 to 2,536 s each on 16 vCPUs (AMD EPYC, Intel Xeon).", "r²SCAN+rVV10 points that settle a saddle, and its search for lower states, in the DFT code, 7 runs (109 atoms): 444 to 6,782 s each on 16 vCPUs (AMD EPYC, Intel Xeon).", "r²SCAN+rVV10 single points that steer the search in the DFT code, 19 runs (109 atoms): 11 to 24 s each on one H100.", "r²SCAN+rVV10 points that settle a minimum, and its search for lower states, in the DFT code, 8 runs (109 atoms): 82 to 145 s each on one H100.", "r²SCAN+rVV10 points that settle a saddle, and its search for lower states, in the DFT code, 24 runs (109 atoms): 40 to 233 s each on one H100.", "r²SCAN+rVV10 single point of a clean slab, with the search for lower states, in the DFT code (108 atoms): 150 s on 16 vCPUs (AMD EPYC).", "r²SCAN+rVV10 states of a free atom in the DFT code (1 atoms): 36 s on 8 vCPUs (AMD EPYC).", "r²SCAN+rVV10 single point of a clean slab, for its band edges, in the DFT code (108 atoms): 8 s on one H200.", "rev-vdW-DF2 relaxation of a clean slab, 2 runs (108 atoms): 67 to 206 s each on 16 vCPUs (AMD EPYC).", "rev-vdW-DF2 single point of a clean slab, with the search for lower states, in the DFT code (108 atoms): 173 s on 16 vCPUs (AMD EPYC).", "rev-vdW-DF2 states of a free atom in the DFT code (1 atoms): 24 s on 8 vCPUs (AMD EPYC).", "rev-vdW-DF2 points that settle a minimum, and its search for lower states, in the DFT code (109 atoms): 75 s on one H100.", "PBEsol relaxation of a clean slab, 2 runs (108 atoms): 64 to 181 s each on 16 vCPUs (AMD EPYC).", "PBEsol single point of a clean slab, with the search for lower states, in the DFT code (108 atoms): 227 s on 16 vCPUs (Intel Xeon).", "PBEsol states of a free atom in the DFT code (1 atoms): 11 s on 8 vCPUs (AMD EPYC).", "PBEsol points that settle a minimum, and its search for lower states, in the DFT code (109 atoms): 111 s on one H100.", "HSE06+D3(BJ) single point of a clean slab, with the search for lower states, in the DFT code (108 atoms): 49 s on one H200.", "HSE06+D3(BJ) states of a free atom in the DFT code (1 atoms): 23 s on 8 vCPUs (AMD EPYC).", "HSE06+D3(BJ) single point of a clean slab, for its band edges, in the DFT code (108 atoms): 12 s on one H200.", "HSE06+D3(BJ) single points, with the search for lower states, in the DFT code (109 atoms): 55 s on one H100."]}